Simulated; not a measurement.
{"formula": "Cs2MnI2Br4", "space_group": "I4/mmm", "property": "relaxed structure and formation energy", "method": {"name": "r²SCAN+U+rVV10 (U = 1.7 eV on Mn)", "program": "dft", "known_error": "On oxides and halides with a U in our tests, it missed measured formation enthalpies by 0.03 eV per atom and volumes by 2% on average. Its competing phases and elements may have used any of our builds. Put on one zero, their energies agreed within 0.13 meV per atom in nine of ten, but about one magnetic run in fifty ended in another state."}, "notes": ["A learned potential took the relaxation's first steps, and DFT finished it. No distortion of lower symmetry was looked for, except any that an order of spins or orbitals brings, so the crystal may be unstable against one.", "The values with spin–orbit coupling rest on a further run, with no atom moved and the spins started along c. All the others leave it out.", "The hull is built from a list of measured and predicted phases of these elements, in the same method. Most of those were relaxed by a learned potential and then loosely by DFT, which in a few left the potential's cell as it was.", "The energies of the metals with a U, and of O₂, F₂ and Cl₂, each have a shift that is fitted to measured formation enthalpies.", "The formation energy is relative to bcc Cs, Mn's fitted energy, solid I₂ and solid Br₂.", "Our list of phases has no other structure of this formula, so none was compared.", "In our tests on five chlorides and bromides, the gap in r²SCAN with a U was up to 1.5 eV too narrow.", "With spin–orbit coupling a gap in r²SCAN+U+rVV10 is usually too narrow, so it needn't be nearer the real one than the gap without.", "r²SCAN+U+rVV10 can choose the wrong magnetic order, or give one to a crystal that really has none."], "caution": "Some of these results are doubtful; see the notes after them.", "structure": {"cell": {"a": 8.299, "c": 9.237}, "sites": [["Cs", "4d", 0, 0.5, 0.25], ["Mn", "2a", 0, 0, 0], ["I", "4e", 0, 0, 0.3234], ["Br", "8h", 0.2097, 0.2097, 0]], "relaxed_in": "r²SCAN+U+rVV10 (U = 1.7 eV on Mn)", "before_relaxation": {"source": "a calculated one from the Alexandria database", "space_group": "I4/mmm", "cell": {"a": 8.101, "c": 10.811}, "sites": [["Cs", "4d", 0, 0.5, 0.25], ["Mn", "2a", 0, 0, 0], ["I", "4e", 0, 0, 0.2526], ["Br", "8h", 0.2154, 0.2154, 0]]}}, "values": {"formation_energy_eV_per_atom": -1.275, "energy_above_hull_meV_per_atom": 109, "band_gap_eV": 0.17, "gap_is_direct": false, "least_direct_gap_eV": 0.37, "density_g_per_cm3": 4.67, "volume_Å3_per_atom": 35.34, "magnetic_order": "ferromagnetic", "kind_of_order_is_decided_in_this_method": true, "net_moment_μB_per_formula_unit": 3.0, "formation_energy_with_spin_orbit_eV_per_atom": -1.275, "band_gap_with_spin_orbit_eV": 0.0, "dimensions_of_bonding": 3, "is_polar": false, "nearest_neighbours_Å": {"Mn–Br": 2.46, "Mn–I": 2.99, "Cs–Br": 3.76}, "neighbours": {"Cs": "8 Br at 3.76 Å and 4 I at 4.20 Å", "Mn": "4 Br at 2.46 Å and 2 I at 2.99 Å [MnBr₄I₂ octahedron]", "I": "1 Mn at 2.99 Å, 1 I at 3.26 Å (Mn–I–I 180°) and 4 Cs at 4.20 Å", "Br": "1 Mn at 2.46 Å and 4 Cs at 3.76 Å"}, "lowest_mixture_of_other_formulas": [{"formula": "CsMnBr3", "space_group": "P6_3/mmc", "share_of_atoms": 0.556, "formation_energy_eV_per_atom": -1.643, "structure_is_from": "the Materials Project"}, {"formula": "CsI2Br", "space_group": "Pnma", "share_of_atoms": 0.444, "formation_energy_eV_per_atom": -1.06, "structure_is_from": "the Materials Project"}], "energy_above_that_mixture_meV_per_atom": 109}, "notes_on_the_results": {"notes": ["The crystal's relaxation moved far from the starting structure.", "Occupations of the d shells' natural orbitals, out of 1 for each spin, with U = 1.7 eV on Mn: Mn, majority 1.00 × 3, 0.95, 0.75 and minority 0.25, 0.18, 0.06, 0.05 × 2.", "The electrons with a U may settle in several states, and this is the lowest that a search found in this cell.", "The band gap is indirect, from Γ to the zone-boundary point k = (0, 0, 1). Both edges of the gap belong to the majority spin. The least direct gap within one spin lies at Γ. Here k is in the reciprocal axes of the conventional cell.", "With spin–orbit coupling it has no gap, as the valence and conduction bands, of both spins together, overlap by at least 0.03 eV."]}, "run_times": {"relaxation_and_ground_state": ["The learned potential PET-OMat, first guess at the structure, which DFT may not use (9 atoms): 8 s on 4 vCPUs (Intel Xeon).", "r²SCAN+U+rVV10 single point, 14 runs (spin-polarised): from 10 s (9 atoms, 3×3×3 k-mesh) to 32 s (9 atoms, 128 k-points) on 4 vCPUs (Intel Xeon), summing to 4.2 min.", "r²SCAN+U+rVV10 single point, 4 runs (spin-polarised, light settings): from 9 s (18 atoms, 36 k-points) to 27 s (36 atoms, 16 k-points) on 16 vCPUs, summing to 67 s.", "r²SCAN+U+rVV10 search for the lowest filling of the orbitals, 2 runs (9 atoms, 2×2×2 k-mesh, spin-polarised, light settings): 26 s to 2.2 min each on 4 vCPUs (Intel Xeon).", "r²SCAN+U+rVV10 relaxation, 5 runs (spin-polarised): from 15 s (9 atoms, 75 k-points, 8 steps) to 44 s (9 atoms, 5×5×5 k-mesh, 12 steps) on 16 vCPUs, summing to 1.8 min.", "r²SCAN+U+rVV10 single point with band energies, 2 runs (9 atoms, 128 k-points, spin-polarised): 8 s (bands at 59 k-points) and 12 s (bands at 24 k-points) on 16 vCPUs.", "r²SCAN+U+rVV10 single point with band energies (9 atoms, 45 k-points, bands at 14 k-points, spin-polarised): 26 s on 4 vCPUs (Intel Xeon).", "r²SCAN+U+rVV10+SOC single point with band energies (9 atoms, 45 k-points, bands at 14 k-points): 22 s on 16 vCPUs (Intel Xeon).", "Together these used 87 vCPU-minutes."]}}